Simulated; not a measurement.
{"formula": "SrPdPtGa2", "space_group": "P4/nmm", "property": "Bader charges", "method": {"name": "r²SCAN, with Bader's analysis of the density", "program": "our DFT code", "known_error": "In our tests on over 100 crystals, our DFT code's and VASP's mean charges of an element differed by 0.01 e in the median, and by about 0.3 e at most, in perchlorates, where our DFT code's match a calculation with all the electrons."}, "notes": ["Sites are numbered by element in the order of the structure's list, and are given only where an element's atoms differ by 0.05 e or more.", "A Bader charge is not an oxidation state: in a salt it's usually smaller, and in an alloy it also counts how the atoms share the space.", "Our own script averages the atoms' charges, and gives any maximum of the density on a bond between two like atoms of a non-metal or metalloid to those atoms.", "Electrons between the atoms, as in an electride, count as an atom's unless the density has a maximum there.", "The values leave out spin–orbit coupling."], "values": {"mean_charges_e": {"Sr": 1.43, "Pd": -0.75, "Pt": -1.45, "Ga": 0.38}, "charges_of_unlike_sites_e": {"Ga1": 0.46, "Ga2": 0.3}, "mean_basin_volumes_Å3": {"Sr": 18.0, "Pd": 22.0, "Pt": 27.7, "Ga": 15.7}}, "structure": {"origin_choice": 2, "cell": {"a": 4.446, "c": 10.026}, "sites": [["Sr", "2c", 0.25, 0.25, 0.2473], ["Pd", "2a", 0.75, 0.25, 0], ["Pt", "2c", 0.25, 0.25, 0.6279], ["Ga", "2b", 0.75, 0.25, 0.5], ["Ga", "2c", 0.25, 0.25, 0.8788]], "relaxed_in": "r²SCAN", "starting_structure": "a calculated one from the Open Quantum Materials Database"}, "ground_state": {"method": "r²SCAN", "program": "our DFT code", "energy_above_hull_meV_per_atom": 0, "magnetic_order": "none"}, "run_times": {"this_property": ["Our DFT code, r²SCAN single point with Bader charges (10 atoms, 432 k-points): 34 s on 4 vCPUs (AMD EPYC)."]}}